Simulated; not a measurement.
{"fragment": "F", "formula": "F", "covered_by": "F*, 12 in the cell, or 11.9 a nm²", "face": "Rh(111)", "about": "Part of a network of reactions for the thermal atomic layer deposition of Rh on itself. The slab was cut from the crystal at rev-vdW-DF2's lattice (a = 3.811 Å), and is 6.6 Å thick, with its lowest 50% of atoms held. In rev-vdW-DF2's tests of this slab with Cl, CO and an adatom, a finer k-mesh than the energies' moved an energy of adsorption by up to 0.01 eV (0.6%), a wider cell (where the site was the same) by 0.04 eV (2.1%), and more held layers by 0.06 eV (3.0%), where the percentages are of those energies' mean size. The clean slab has no moment in rev-vdW-DF2, but r²SCAN+rVV10 has a magnetic state that is 3 meV an atom lower, which isn't used.", "method": "Plane-wave PAW DFT in our DFT code. rev-vdW-DF2 made the structures and vibrations, from starts that learned potentials proposed, and r²SCAN+rVV10, optB88-vdW and RPBE are single points on those structures. optB88-vdW is close kin to rev-vdW-DF2, so their agreement shows little. RPBE has no dispersion, so it binds large fragments too weakly, to the slab and to each other. A star marks what is adsorbed. Energies are electronic, with no zero-point energy unless they say so. PET-MAD ran with D3 dispersion. The slab is Rh64, with its lowest 32 atoms held, in a cell of 1.01 nm² by 22.5 Å, with a dipole correction. Its k-mesh is 2×2 shifted for structures and 3×3 shifted for energies, which are extrapolated from a Gaussian smearing of 0.2 eV. Each energy had a search for lower electronic states. rev-vdW-DF2's also tested for a magnet, and the other methods have spin only where it found one. In a bond or a structure the slab's atoms are marked (s) and the layer's (l), and z is from the slab's highest atom under the layer alone. Atoms count as bonded within 1.22 times the sum of their covalent radii plus 0.1 Å, and hollows of different stacking aren't told apart. Wavenumbers are with the slab held still, so by the reduced mass the stretch of a bond to one of its atoms is too low, by up to about half where that atom is much the lighter. The layer is held still too, so the stretch of a heavy atom's bond to one of its light atoms can be several times too low. The layer's copies are spectators, and whatever the equation names is added to them. Every structure has that same count, which stay whole on the slab but are arranged anew, and its energy is taken against the layer alone, as its own search arranged it, which needn't be the lowest way. What is added can squeeze the spectators into the rest of a small cell, which can cost more than on a wide face at this coverage. Only a metal atom that is added, bare or in a complex, may bond to spectators, and not if one of its ligands is their like. Any other bond to one counts as another species, and so as another step. Whether such a layer would form, or last at a process's temperature, isn't tested here.", "the_layer_alone_in_rev-vdW-DF2": {"copies_by_their_bonds": {"F to 2 Rh": 6, "F to 1 Rh": 4, "F to 3 Rh": 2}}, "known_errors": ["Against 9 binding energies of H, O and small molecules on Ru, Rh and Ir, derived from measurements, the mean absolute error was 0.33 eV (29% of the mean size) in rev-vdW-DF2, 0.49 (43%) in r²SCAN+rVV10, 0.33 (29%) in optB88-vdW and 0.29 (25%) in RPBE. In rev-vdW-DF2, all of them were too strong. RPBE's error is mostly that of NH₃ and two alkanes, which it binds too weakly or not at all. In rev-vdW-DF2, 7 differences between them of over 0.2 eV (0.61 on average) were 25% off, and 100% had the right sign. So rev-vdW-DF2 missed our pass mark (0.2 eV and 25%, with differences under 50% off and 85% right in sign). Trends between faces are barely tested. No measured case had a halogen, a precursor or a large ligand, or was on Mo or a compound.", "That check is of clean faces. Among spectators only two values were checked, water's binding among O on Ru and CO's barrier to burning among O on Rh (with 0.44 of a layer, against the measured 0.5), and the mean absolute error was 0.18 eV (20% of the mean size) in rev-vdW-DF2, 0.33 (37%) in r²SCAN+rVV10, 0.18 (21%) in optB88-vdW and 0.27 (30%) in RPBE. These are too few for a pass.", "A lower arrangement may exist. A fragment that is no step's reactant has seldom had such a start.", "Of 161 random states and tops on covered faces, a search twice as long from another seed found one lower by over 0.1 eV for 29 (18%), by 1.12 eV at most, and only a higher one for 25. It found one for 1 of the 2 that had none.", "In 14 random cases with no spin in the narrower cells, VASP's r²SCAN+rVV10 gave the saddles' heights over their two ends within 0.008 eV of this program's on average (1.0% of their mean size), and 0.04 eV at worst."], "search": "The learned potential PET-MAD relaxed 72 starts, and then 32 changes to the lowest. Another learned potential relaxed the lowest again. DFT relaxed 5 of the proposed structures.", "reaction": "F(g) → F*", "its_energy_eV": {"covered": {"rev-vdW-DF2": -2.38, "r²SCAN+rVV10": -2.36, "optB88-vdW": -2.31, "RPBE": -1.48, "range": "0.90 eV, 42% of their mean size (0.07 eV without RPBE)", "signs": "agree"}, "clean": {"rev-vdW-DF2": -3.77, "r²SCAN+rVV10": -3.75, "optB88-vdW": -3.74, "RPBE": -3.23}}, "rise_from_the_clean_face_eV": {"rev-vdW-DF2": 1.39, "r²SCAN+rVV10": 1.39, "optB88-vdW": 1.43, "RPBE": 1.75, "range": "0.36 eV, 24% of their mean size (0.04 eV without RPBE)", "signs": "agree"}, "in_rev-vdW-DF2": {"bonded": "F to 1 Rh", "bonded_on_the_clean_face": "F to 3 Rh", "bonds_to_the_slab_Å": {"F1–Rh(s)": [1.9]}, "bader_charge_e": -0.47, "work_function_eV": {"the_layer_alone": 8.14, "with_it": 8.15}, "wavenumbers_cm-1": "135 141 536", "to_the_nearest_spectators_Å": ["F1–F(l) 2.82", "F1–F(l) 2.83", "F1–F(l) 2.87"], "structure_Å": "F1 0.00 0.00 1.86; Rh(s) -0.10 0.07 -0.03; F(l) 2.38 1.47 1.54; F(l) -0.07 -2.81 1.53; F(l) -2.87 0.00 1.86"}, "run_times": ["a search for a fragment's layers with the learned potential PET-MAD (88 atoms): 1,709 s on 16 vCPUs (AMD EPYC).", "anneals by molecular dynamics, and relaxations with a learned potential, and not DFT (76 atoms): 104 s on one shared H100.", "relaxations with a learned potential, and not DFT, 2 runs (76 to 77 atoms): 1 to 2 s each on one shared H100.", "rev-vdW-DF2 relaxation of a slab in our DFT code, 9 runs (76 to 77 atoms): 58 to 268 s each on 16 vCPUs (AMD EPYC, Intel Xeon).", "rev-vdW-DF2 single point on a slab in our DFT code, with a search for lower electronic states, 4 runs (76 to 77 atoms): 21 to 415 s each on 16 vCPUs (AMD EPYC, Intel Xeon).", "a search for a fragment's poses with the learned potential PET-MAD (65 atoms): 36 s on 16 vCPUs (AMD EPYC).", "a search for a fragment's poses among spectators with the learned potential PET-MAD (77 atoms): 267 s on 16 vCPUs (Intel Xeon).", "r²SCAN+rVV10 single point on a slab in our DFT code, with a search for lower electronic states, 2 runs (76 to 77 atoms): 120 to 322 s each on 16 vCPUs (AMD EPYC, Intel Xeon).", "optB88-vdW single point on a slab in our DFT code, with a search for lower electronic states, 2 runs (76 to 77 atoms): 36 to 103 s each on 16 vCPUs (AMD EPYC, Intel Xeon).", "RPBE single point on a slab in our DFT code, with a search for lower electronic states, 2 runs (76 to 77 atoms): 35 to 79 s each on 16 vCPUs (AMD EPYC, Intel Xeon).", "rev-vdW-DF2 force constants of an adsorbate by finite differences in our DFT code (77 atoms): 184 s on 16 vCPUs (Intel Xeon)."]}